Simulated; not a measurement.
{"formula": "SrMg14CoO16", "space_group": "Pmmm", "property": "Bader charges", "method": {"name": "r²SCAN+U (U = 2.3 eV on Co), with Bader's analysis of the density", "program": "our DFT code", "known_error": "In our tests on over 100 crystals, our DFT code's and VASP's mean charges of an element differed by 0.01 e in the median, and by about 0.3 e at most, in perchlorates, where our DFT code's match a calculation with all the electrons."}, "notes": ["Sites are numbered by element in the order of the structure's list, and are given only where an element's atoms differ by 0.05 e or more.", "A Bader charge is not an oxidation state: in a salt it's usually smaller, and in an alloy it also counts how the atoms share the space.", "Our own script averages the atoms' charges, and gives any maximum of the density on a bond between two like atoms of a non-metal or metalloid to those atoms.", "The remaining notes are on the crystal's structure and ground state.", "In our tests on oxides, the gap in r²SCAN with a U missed measured ones by 0.5 eV on average, and was about as often too wide as too narrow.", "r²SCAN+U can choose the wrong magnetic order, or give one to a crystal that really has none."], "structure": {"cell": {"a": 4.344, "b": 8.541, "c": 8.575}, "sites": [["Sr", "1a", 0, 0, 0], ["Mg", "1c", 0, 0, 0.5], ["Mg", "1g", 0, 0.5, 0.5], ["Mg", "2o", 0.5, 0.2599, 0], ["Mg", "2p", 0.5, 0.2517, 0.5], ["Mg", "2s", 0.5, 0, 0.2598], ["Mg", "2t", 0.5, 0.5, 0.2507], ["Mg", "4u", 0, 0.2561, 0.2565], ["Co", "1e", 0, 0.5, 0], ["O", "1b", 0.5, 0, 0], ["O", "1d", 0.5, 0, 0.5], ["O", "1f", 0.5, 0.5, 0], ["O", "1h", 0.5, 0.5, 0.5], ["O", "2m", 0, 0.2706, 0], ["O", "2n", 0, 0.2537, 0.5], ["O", "2q", 0, 0, 0.2718], ["O", "2r", 0, 0.5, 0.2592], ["O", "4v", 0.5, 0.2504, 0.2496]], "relaxed_in": "r²SCAN+U (U = 2.3 eV on Co)", "starting_structure": "a calculated one from the Materials Project"}, "values": {"mean_charges_e": {"Sr": 1.46, "Mg": 1.74, "Co": 1.31, "O": -1.7}, "charges_of_unlike_sites_e": {"O1": -1.63, "O2": -1.74, "O3": -1.62, "O4": -1.74, "O5": -1.6, "O6": -1.74, "O7": -1.7, "O8": -1.69, "O9": -1.75}, "mean_basin_volumes_Å3": {"Sr": 12.9, "Mg": 4.7, "Co": 8.9, "O": 14.5}}, "ground_state": {"method": "r²SCAN+U", "program": "our DFT code", "energy_above_hull_meV_per_atom": 99, "magnetic_order": "antiferromagnetic"}, "run_times": {"this_property": ["Our DFT code, r²SCAN+U single point with Bader charges (64 atoms, 72 k-points, spin-polarised): 3.2 min on 16 vCPUs (Intel Xeon)."]}}